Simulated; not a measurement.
{"formula": "Ti4TaN4", "space_group": "I4/m", "property": "shifts of the vibrations at Γ with pressure", "method": {"name": "harmonic modes at Γ, from force constants by perturbation theory in r²SCAN, in cells with 2% less and more volume, with the shape and atoms relaxed", "program": "The DFT code, with our own scripts for the modes and their slopes", "known_error": "In our only test on a metal, Sb, the slope was nearly twice the measured one, while in 14 insulators without moments, half of 62 measured slopes, all under 10 cm⁻¹ per GPa, were met within 0.4."}, "notes": ["A Grüneisen parameter is −d ln ν/d ln V, and a slope is that times the frequency over the bulk modulus, both at zero pressure and 0 K.", "In our tests, two codes' Grüneisen parameters differed by up to 0.15 for lines above 170 cm⁻¹, and mostly by up to 0.4 for those from 90 to 150, and none under 90 was compared. For a line near 90 cm⁻¹ that pressure softens fast, they were −5.9 and −4.4.", "In our tests on 20 non-magnetic metals in r²SCAN, 1.5 times the k-points along each axis changed the highest line's Grüneisen parameter by 3% or less in 18, and by 10 and 14% in the other two.", "The k-points can move a metal's low modes far: in our tests a denser mesh raised one by half in one metal, and made a large imaginary one real in another.", "The values leave out spin–orbit coupling."], "caution": "Some of these results are doubtful; see the notes after them.", "values": {"highest_mode_slope_cm-1_per_GPa": 3.8, "highest_mode_gruneisen_parameter": 1.62, "least_gruneisen_parameter_of_modes_from_50_cm-1": 0.52, "modes": [{"frequency_cm-1": 165, "symmetry": "Au", "allowed_in": "infrared", "gruneisen_parameter": 1.4, "slope_cm-1_per_GPa": 0.9, "kinetic_energy_and_motion": "Ta 58%, Ti 35%"}, {"frequency_cm-1": 183, "symmetry": "Eu", "allowed_in": "infrared", "gruneisen_parameter": 1.87, "slope_cm-1_per_GPa": 1.3, "kinetic_energy_and_motion": "Ti 55%, Ta 42%"}, {"frequency_cm-1": 226, "symmetry": "Ag", "allowed_in": "Raman", "gruneisen_parameter": 2.39, "slope_cm-1_per_GPa": 2.0, "kinetic_energy_and_motion": "Ti 100%"}, {"frequency_cm-1": 236, "symmetry": "Bg", "allowed_in": "Raman", "gruneisen_parameter": 0.52, "slope_cm-1_per_GPa": 0.5, "kinetic_energy_and_motion": "Ti 98%"}, {"frequency_cm-1": 267, "symmetry": "Eu", "allowed_in": "infrared", "gruneisen_parameter": 1.69, "slope_cm-1_per_GPa": 1.7, "kinetic_energy_and_motion": "Ti 82%"}, {"frequency_cm-1": 278, "symmetry": "Eg", "allowed_in": "Raman", "gruneisen_parameter": 1.12, "slope_cm-1_per_GPa": 1.2, "kinetic_energy_and_motion": "Ti 91%"}, {"frequency_cm-1": 296, "symmetry": "Bu", "allowed_in": "neither Raman nor infrared", "gruneisen_parameter": 1.29, "slope_cm-1_per_GPa": 1.4, "kinetic_energy_and_motion": "Ti 95%"}, {"frequency_cm-1": 311, "symmetry": "Ag", "allowed_in": "Raman", "gruneisen_parameter": 1.33, "slope_cm-1_per_GPa": 1.5, "kinetic_energy_and_motion": "Ti 97%"}, {"frequency_cm-1": 327, "symmetry": "Bg", "allowed_in": "Raman", "gruneisen_parameter": 1.67, "slope_cm-1_per_GPa": 2.0, "kinetic_energy_and_motion": "Ti 97%"}, {"frequency_cm-1": 522, "symmetry": "Bu", "allowed_in": "neither Raman nor infrared", "gruneisen_parameter": 2.13, "slope_cm-1_per_GPa": 4.1, "kinetic_energy_and_motion": "N 95%; stretches Ti–N"}, {"frequency_cm-1": 523, "symmetry": "Au", "allowed_in": "infrared", "gruneisen_parameter": 2.2, "slope_cm-1_per_GPa": 4.3, "kinetic_energy_and_motion": "N 80%, Ti 20%; stretches Ti–N"}, {"frequency_cm-1": 530, "symmetry": "Eg", "allowed_in": "Raman", "gruneisen_parameter": 2.15, "slope_cm-1_per_GPa": 4.2, "kinetic_energy_and_motion": "N 91%; stretches Ti–N"}, {"frequency_cm-1": 541, "symmetry": "Eu", "allowed_in": "infrared", "gruneisen_parameter": 1.97, "slope_cm-1_per_GPa": 4.0, "kinetic_energy_and_motion": "N 86%; stretches Ti–N"}, {"frequency_cm-1": 570, "symmetry": "Ag", "allowed_in": "Raman", "gruneisen_parameter": 1.29, "slope_cm-1_per_GPa": 2.8, "kinetic_energy_and_motion": "N 98%; stretches Ti–N"}, {"frequency_cm-1": 573, "symmetry": "Bg", "allowed_in": "Raman", "gruneisen_parameter": 1.59, "slope_cm-1_per_GPa": 3.4, "kinetic_energy_and_motion": "N 95%; stretches Ti–N"}, {"frequency_cm-1": 592, "symmetry": "Eu", "allowed_in": "infrared", "gruneisen_parameter": 1.35, "slope_cm-1_per_GPa": 3.0, "kinetic_energy_and_motion": "N 94%; stretches Ti–N"}, {"frequency_cm-1": 608, "symmetry": "Bg", "allowed_in": "Raman", "gruneisen_parameter": 1.5, "slope_cm-1_per_GPa": 3.4, "kinetic_energy_and_motion": "N 100%; stretches Ti–N"}, {"frequency_cm-1": 624, "symmetry": "Ag", "allowed_in": "Raman", "gruneisen_parameter": 1.62, "slope_cm-1_per_GPa": 3.8, "kinetic_energy_and_motion": "N 99%"}], "bulk_modulus_GPa": 268, "percent_change_of_axes_for_1_percent_of_volume": {"a": 0.31, "c": 0.39}}, "structure": {"cell": {"a": 6.682, "c": 4.283}, "sites": [["Ti", "8h", 0.194, 0.3994, 0], ["Ta", "2a", 0, 0, 0], ["N", "8h", 0.1011, 0.6972, 0]], "relaxed_in": "r²SCAN", "starting_structure": "a calculated one from the Alexandria database"}, "ground_state": {"method": "r²SCAN", "program": "dft", "energy_above_hull_meV_per_atom": 40, "magnetic_order": "none"}, "notes_on_the_results": {"notes": ["If it's really a metal, free electrons largely hide the infrared lines.", "A separate calculation of its harmonic spectrum, by frozen waves, found no imaginary mode at its own wavevectors."]}, "run_times": {"this_property": ["r²SCAN relaxation in a fixed cell, 5 runs (9 atoms, 1,215 k-points): from 15 s to 26 s (both of those: 3 steps) on 16 vCPUs (Intel Xeon), summing to 95 s.", "r²SCAN DFPT Γ-point phonons with their ground state, 3 runs (9 atoms, 1,215 k-points): 8.1 to 16 min each on 16 vCPUs, summing to 38 min.", "Together these used 10 vCPU-hours."]}}